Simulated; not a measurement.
{"formula": "Hf5TaC6", "space_group": "C2/m", "property": "dilute substitutional solute", "of": {"solute": "Cu"}, "method": {"name": "r²SCAN supercell, relaxed in a fixed cell and corrected for its strain", "program": "dft", "known_error": "In pure non-magnetic metals, plain r²SCAN missed 22 measured heats of solution by 0.13 eV on average and up to 0.5, 32 changes of volume by 0.6 Å³ and up to 3.8, with transition metals' the worst, and 18 bindings with a vacancy by 0.07 eV and up to 0.2, and all three heats at saturation were 0.3 to 0.7 eV too high; no compound was checked."}, "notes": ["One atom of Cu took the place of one of C or Hf or Ta in a supercell of 72 atoms that repeats every 9.8 Å, and the atoms were relaxed in the fixed cell. Each of six unlike sites was calculated.", "An element's sites are numbered in the order in which the structure lists them.", "The values leave out spin–orbit coupling."], "values": {"replaces": "C", "site": ["C", "8j", 0.2459, 0.3361, 0.7461], "heat_of_solution_from_its_element_eV": 2.31, "chemical_potential_of_the_replaced_atom_for_that_heat_from_its_element_eV": -1.38, "heat_of_solution_at_saturation_eV": 2.31, "change_of_volume_Å3_per_solute_atom": 8.9}, "structure": {"cell": {"a": 5.642, "b": 9.77, "c": 5.64, "beta": 109.48}, "sites": [["Hf", "2a", 0, 0, 0], ["Hf", "4g", 0, 0.333, 0], ["Hf", "4h", 0, 0.1665, 0.5], ["Ta", "2d", 0, 0.5, 0.5], ["C", "4i", 0.2545, 0, 0.7464], ["C", "8j", 0.2459, 0.3361, 0.7461]], "relaxed_in": "r²SCAN", "starting_structure": "a calculated one from the Alexandria database"}, "ground_state": {"method": "r²SCAN", "program": "dft", "energy_above_hull_meV_per_atom": 0, "magnetic_order": "none"}, "notes_on_the_results": {"notes": ["Its heat of solution on C2 is 2.31 eV, counted from fcc Cu (space group Fm-3m). That is for the growth of the host that favours the solute most, with a chemical potential, counted from the element at 0 K, of −1.38 eV for C, in equilibrium with solid HfC from the Materials Project and solid Ta₂C from the Materials Project. The heat would be 2.36 eV on C1, 4.57 eV on Hf1, 4.61 eV on Hf2, 4.69 eV on Hf3 and 4.78 eV on Ta, in the growth that favours each. So those differences needn't be site preferences. The Cu prefers the site of C2 to that of Hf1 by 3.69 eV where the host is grown poorest in C, the site of C2 to that of Hf1 by 0.88 eV where it is poorest in Hf, and the site of C2 to that of Hf1 by 0.92 eV where it is poorest in Ta. None of the compounds of Cu that were calculated would form first in that growth, so the heat at saturation is the same. The higher the heat at saturation, the less dissolves.", "With the Cu on C2, relaxing moves the nearest atoms: 1 Ta by 0.20 Å outwards; 5 Hf by 0.16 Å outwards. The Cu stays on the site, and as nearest neighbours has 1 Ta at 2.45 Å and 5 Hf at 2.46 to 2.51 Å. By the cell's stress and the host's bulk modulus, each atom of Cu would swell the crystal by 8.9 Å³, or 73% of a mean atom's volume. For the fixed cell's strain, 0.05 eV has been taken off its energy there. For a large misfit, larger cells changed the heats by up to 0.2 eV in our three tests, and may change them by more. The Cu has next to no moment.", "On C1 the Cu would change the volume by +8.8 Å³, has next to no moment, and has 1 Ta at 2.45 Å and 5 Hf at 2.46 to 2.52 Å. On Hf1 it would change the volume by −1.7 Å³, has a moment of 0.35 μB, and has 6 C at 2.31 to 2.45 Å. On Hf2 it would change the volume by −1.3 Å³, has a moment of 0.29 μB, and has 6 C at 2.19 to 2.62 Å. On Hf3 it would change the volume by −2.5 Å³, has a moment of 0.44 μB, and has 6 C at 2.33 Å. On Ta it would change the volume by +0.7 Å³, has a moment of 0.49 μB, and has 6 C at 2.34 Å.", "No site between the atoms was calculated. Each cell was relaxed again after the Cu had been pushed 0.3 Å off its place, so that no symmetry could hold it. That gained no more than 0.02 eV. A lower form may still have been missed. Zero-point motion and the entropy of vibrations are left out."]}, "run_times": {"this_property": ["Choice of a supercell: 3 s on 16 vCPUs (AMD EPYC).", "r²SCAN single point (12 atoms, 1,080 k-points): 3.1 min on 4 vCPUs (AMD EPYC 7R43).", "r²SCAN single point, 2 runs (12 atoms, 1,080 k-points): 47 to 68 s each on 4 vCPUs (Intel Xeon 6975P-C).", "r²SCAN single point, 12 runs (72 atoms): from 58 s (3×3×3 k-mesh, spin-polarised) to 19 min (180 k-points) on 16 vCPUs, summing to 74 min.", "r²SCAN relaxation in a fixed cell, 23 runs (72 atoms, 3×3×3 k-mesh): from 40 s (4 steps) to 6.6 min (spin-polarised, 5 steps) on 16 vCPUs, summing to 63 min.", "Together these used 37 vCPU-hours.", "Its runs, timed or not, include those on the perfect crystal, but not any shared ones behind its elements' energies and its competing phases."]}}